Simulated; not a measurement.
{"step": "SiHN(CH3)2* → N(CH3)2* + SiH*", "face": "PtSi(011)", "about": "Part of a network of reactions for the thermal atomic layer deposition of PtSi on itself. The slab was cut from the crystal at rev-vdW-DF2's lattice (a = 5.657, b = 3.626, c = 5.967 Å), and is 8.2 Å thick, with its lowest 50% of atoms held and Si outermost. In rev-vdW-DF2 it had the lowest surface energy of 37 endings of 9 low-index faces that aren't polar, each in its smallest cell, at chemical potentials midway between those of the film's equilibria with its two neighbouring solids. In rev-vdW-DF2's tests of this slab with Cl, CO and an adatom, a finer k-mesh than the energies' moved an energy of adsorption by up to 0.02 eV (1.4%), and more held layers by 0.11 eV (9.7%), where the percentages are of those energies' mean size.", "method": "Plane-wave PAW DFT in our DFT code. rev-vdW-DF2 made the structures and vibrations, from starts that learned potentials proposed, and r²SCAN+rVV10, optB88-vdW and RPBE are single points on those structures. optB88-vdW is close kin to rev-vdW-DF2, so their agreement shows little, and RPBE has no dispersion, so it binds large fragments too weakly. A star marks what is adsorbed. Each fragment is alone in its cell on a clean face, where a film that grows is crowded and rough. Energies are electronic, with no zero-point energy unless they say so. The slab is Pt48Si48, with its lowest 48 atoms held, in a cell of 1.58 nm² by 25 Å, with a dipole correction. Its k-mesh is 2×2 shifted for structures and 2×2 shifted for energies, which are extrapolated from a Gaussian smearing of 0.2 eV. Each energy had a search for lower electronic states. rev-vdW-DF2's also tested for a magnet, and the other methods have spin only where it found one. Wavenumbers are with the slab held still, so by the reduced mass the stretch of a bond to one of its atoms is too low, by up to about half where that atom is much the lighter. Reactants and products are each at their lowest found, and apart, from runs that aren't among those timed here. Atoms count as bonded within 1.22 times the sum of their covalent radii plus 0.1 Å, and hollows of different stacking aren't told apart.", "search": "The learned potential PET-MAD began 18 scans and 40 guesses with the bonds half made, and refined the lowest, which it also tried at 24 other places. Another learned potential climbed from 32 copies of the lowest tops. DFT tried 3 of the lowest paths, and a lower one may exist. Moves between sites and conformers are taken to be faster than the step. One calculator jumped between all these structures, which is the likely cause of any warning on its trajectory's energy.", "known_errors": ["Against 15 barriers of small molecules on Ru, Rh, Ir and NiAl, derived from measurements (three are those of functionals that match molecular beams, one of them RPBE), the mean absolute error was 0.41 eV (46% of the mean size) in rev-vdW-DF2, 0.50 (55%) in r²SCAN+rVV10, 0.35 (39%) in optB88-vdW and 0.16 (18%) in RPBE. On average rev-vdW-DF2 put the 7 from the gas 0.56 eV (77%) too low, the 5 splittings on the surface 0.29 eV (31%) too low and the 3 recombinations 0.28 eV (22%) too high. In rev-vdW-DF2, 29 differences between them of over 0.2 eV (0.87 on average) were 58% off, and 86% had the right sign. So rev-vdW-DF2 missed our pass mark (0.2 eV and 25%, with differences under 50% off and 85% right in sign). RPBE met it. Trends between faces are barely tested. No measured case had a halogen, a precursor or a large ligand, or was on Mo or a silicide.", "A random 162 steps were searched again on PET-MAD alone, about three times as hard and from another seed. In rev-vdW-DF2 its top was over 0.1 eV lower (about 14% of a typical barrier) in 24, and that much higher in 11. Only 10 of the lower ones were converged saddles that lead to the products, and those were at most 0.5 eV lower.", "As a test of the program alone, VASP made r²SCAN+rVV10 single points on the same structures for 1099 steps of smaller fragments without spin. Its barriers differed from our DFT code's by a mean 0.004 eV (0.6% of their mean size), and by at most 0.03."], "outcome": "The top is a saddle that was converged on DFT's forces, with a negative curvature along its mode. DFT relaxations from its two sides gave the structures before and after it. Those could stop at 0.05 eV/Å, so either may be a shelf and no true minimum.", "top_above_the_reactants_eV": {"rev-vdW-DF2": 0.56, "r²SCAN+rVV10": 0.69, "optB88-vdW": 0.52, "RPBE": 0.58, "range": "0.17 eV, 29% of their mean size (0.17 eV without RPBE)"}, "reaction_energy_eV": {"rev-vdW-DF2": 0.09, "r²SCAN+rVV10": 0.18, "optB88-vdW": 0.05, "RPBE": -0.05, "range": "0.23 eV, of values near zero (0.13 eV without RPBE)", "signs": "differ, but only by RPBE's"}, "rates": {"about": "By transition-state theory, at kT/h over the highest in free energy of the top and the two sides, with no tunnelling, diffusion or count of equivalent paths. Where two fragments meet, a constant is per site, and is to be multiplied by both coverages. The adsorbate's atoms vibrate harmonically on a rigid slab, with imaginary modes and those under 50 cm⁻¹ raised to that, which understates the entropy of what is loosely bound.", "°C": [200, 300, 400], "forward": {"rev-vdW-DF2_zero_point_change_to_the_top_eV": -0.05, "rev-vdW-DF2_prefactor_over_the_top_at_300_°C_per_s": "1.2e+13", "log10_rate_constant_per_s": {"rev-vdW-DF2": [7.7, 8.7, 9.4], "r²SCAN+rVV10": [6.2, 7.5, 8.3], "optB88-vdW": [8.1, 9.0, 9.6], "RPBE": [7.4, 8.4, 9.2], "range": [1.9, 1.5, 1.3], "range_without_RPBE": [1.9, 1.5, 1.3]}}, "backward": {"rev-vdW-DF2_zero_point_change_to_the_top_eV": 0.01, "rev-vdW-DF2_prefactor_over_the_top_at_300_°C_per_s": "4.8e+11", "log10_rate_constant_per_s": {"rev-vdW-DF2": [6.6, 7.5, 8.1], "r²SCAN+rVV10": [6.2, 7.1, 7.8], "optB88-vdW": [6.6, 7.5, 8.1], "RPBE": [4.9, 6.1, 6.9], "range": [1.7, 1.4, 1.2], "range_without_RPBE": [0.4, 0.4, 0.3]}}}, "in_rev-vdW-DF2": {"apart": {"SiHN(CH3)2*": "N to 1 Si; Si to 1 Pt and 2 Si", "N(CH3)2*": "N to 1 Si", "SiH*": "Si to 2 Pt and 1 Si"}, "along_the_path": {"before": {"eV_against_the_top_on_the_structures_mesh": -0.38, "parting_N5–Si10_Å": 1.91, "bonded": "N to 1 Si; Si to 1 Pt and 2 Si"}, "top": {"eV_against_the_top_on_the_structures_mesh": 0.0, "parting_N5–Si10_Å": 2.73, "bonded": "N to 1 Si; Si to 2 Pt and 1 Si"}, "after": {"eV_against_the_top_on_the_structures_mesh": -0.07, "parting_N5–Si10_Å": 3.47, "bonded": "N to 1 Si; Si to 2 Pt and 1 Si"}}, "at_the_top": {"bonds_to_the_slab_Å": {"N5–Si(s)": [1.79], "Si10–Si(s)": [2.32], "Si10–Pt(s)": [2.37, 2.5]}, "own_bonds_Å": {"C1–N5": 1.47, "N5–C6": 1.47, "Si10–H11": 1.5}, "bader_charge_e": -0.03, "bader_charges_e": {"C1": 0.31, "N5": -1.38, "C6": 0.31, "Si10": 1.24}, "work_function_eV": {"clean": 5.07, "with_it": 4.52}, "d_band_centre_of_the_bonded_atoms_when_clean_eV": -3.4, "largest_move_of_a_slab_atom_Å": 0.53, "wavenumbers_cm-1": "91i 87 115 127 200 229 256 272 280 306 345 458 510 586 912 1030 1070 1119 1125 1222 1388 1411 1420 1433 1436 1453 2107 2890 2896 2957 2961 3001 3016", "structure_Å": "C1 0.00 0.00 2.57; H2 0.99 -0.17 2.14; H3 -0.43 -0.98 2.86; H4 0.11 0.61 3.48; N5 -0.86 0.70 1.61; C6 -2.19 0.98 2.18; H7 -2.80 1.55 1.46; H8 -2.72 0.05 2.43; H9 -2.07 1.58 3.10; Si10 0.01 3.18 0.86; H11 -0.77 3.54 2.09; Si(s) -0.74 0.17 -0.09; Pt(s) -0.65 2.36 -1.26; Pt(s) 0.86 4.80 -0.85; Si(s) 2.11 2.44 0.24"}}, "run_times": ["a search for a fragment's poses with the learned potential PET-MAD (107 atoms): 664 s on 16 vCPUs (Intel Xeon).", "a search for a step's saddles with the learned potential PET-MAD (107 atoms): 1,112 s on 16 vCPUs (Intel Xeon).", "rev-vdW-DF2 search for a saddle and its ends in our DFT code, with the learned potential PET-MAD choosing the steps (107 atoms): 1,762 s on 16 vCPUs (Intel Xeon).", "rev-vdW-DF2 relaxation of a slab in our DFT code (96 atoms): 43 s on 16 vCPUs (AMD EPYC).", "rev-vdW-DF2 single point on a slab in our DFT code, with a search for lower electronic states, 3 runs (96 to 107 atoms): 25 to 561 s each on 16 vCPUs (AMD EPYC, Intel Xeon).", "r²SCAN+rVV10 single point on a slab in our DFT code, with a search for lower electronic states, 2 runs (96 to 107 atoms): 137 to 831 s each on 16 vCPUs (AMD EPYC, Intel Xeon).", "optB88-vdW single point on a slab in our DFT code, with a search for lower electronic states, 2 runs (96 to 107 atoms): 42 to 103 s each on 16 vCPUs (AMD EPYC).", "RPBE single point on a slab in our DFT code, with a search for lower electronic states, 2 runs (96 to 107 atoms): 25 to 64 s each on 16 vCPUs (AMD EPYC, Intel Xeon).", "searches for saddles and their ends with a learned potential, and not DFT (107 atoms): 10 s on one shared H100.", "rev-vdW-DF2 force constants of an adsorbate by finite differences in our DFT code, 2 runs (107 atoms): 835 to 908 s each on 16 vCPUs (AMD EPYC, Intel Xeon)."]}